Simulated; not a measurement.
{"formula": "ScSI", "space_group": "Pmmn", "property": "relaxed structure and ground state", "method": {"name": "rVV10", "program": "VASP 6.6.1", "in_general": "The crystal is relaxed with density functional theory in VASP, a plane-wave PAW code, using rVV10, a nonlocal van der Waals functional, with spin. DFT starts from a learned potential's guess (PET-MAD or PET-OMat) where that lies near the starting structure, and from the starting structure too where the guess goes far. A few collinear magnetic orders are tried wherever a moment survives, and the relaxation keeps the starting symmetry unless such an order lowers it. All this is at 0 K, for perfectly ordered crystals, without zero-point energy, spin–orbit coupling or a Hubbard U. VASP gives the energies, forces and stresses, and our own optimiser moves the atoms and the cell, with the stress corrected for the finite cutoff.", "caveats": ["Spin–orbit coupling, which is left out, may narrow this gap. In our tests on 207 iodides, pooled over methods from PBE and r²SCAN to hybrids and G₀W₀, it took 0.2 eV off the gap in the median, and up to 0.5."]}, "values": {"volume_Å3_per_atom": 29.69, "density_g_per_cm3": 3.8, "formation_energy_eV_per_atom": -1.675, "band_gap_eV": 1.59, "least_direct_gap_eV": 1.64, "magnetic_order": "none"}, "structure": {"origin_choice": 2, "cell": {"a": 3.935, "b": 5.105, "c": 8.868}, "sites": [["Sc", "2a", 0.25, 0.25, 0.1134], ["S", "2b", 0.25, 0.75, 0.0785], ["I", "2b", 0.25, 0.75, 0.6452]], "relaxed_in": "rVV10", "starting_structure": "a calculated one, made by putting other elements into a structure from the Materials Project or the Crystallography Open Database and relaxing it with the learned potential PET-OMat", "before_relaxation": {"space_group": "Pmmn", "origin_choice": 2, "cell": {"a": 3.927, "b": 5.105, "c": 10.147}, "sites": [["Sc", "2a", 0.25, 0.25, 0.0992], ["S", "2b", 0.25, 0.75, 0.0671], ["I", "2b", 0.25, 0.75, 0.6909]]}}, "notes_on_the_results": {"notes": ["Relaxed ScSI: space group Pmmn, 6 atoms in the primitive cell, 29.69 Å³ per atom, 3.80 g/cm³", "Neighbours: Sc has 4 S (2 at 2.57 and 2 at 2.60 Å) and 2 I at 2.91 Å [ScS₄I₂ octahedron, angles 85 to 98°]. S has 4 Sc (2 at 2.57 and 2 at 2.60 Å). I has 2 Sc at 2.91 Å (85° apart). The shortest Sc–Sc distance is 3.80 Å.", "The strongest bonds, judged by their lengths, form layers, and the shortest contact between those is I–I at 4.13 Å.", "DFT ends in this structure both from the starting structure and from a learned potential's guess.", "Formation energy: −1.675 eV per atom, from hcp Sc (space group P6_3/mmc), orthorhombic S₈ (space group Fddd) and solid I₂ (space group Cmce).", "Magnetism: no moments survive from a start with parallel spins.", "Band gap (rVV10): 1.59 eV, indirect, from Γ to a point near k = (0.17, 0, 0.5). The least direct gap is 1.64 eV, at Γ. Spin–orbit coupling, which is left out, may narrow this gap. In our tests on 207 iodides, pooled over methods from PBE and r²SCAN to hybrids and G₀W₀, it took 0.2 eV off the gap in the median, and up to 0.5. Here k is in the reciprocal axes of the conventional cell."]}, "run_times": {"this_calculation": ["VASP, rVV10 single point, 2 runs (6 atoms, 24 k-points, spin-polarised, light settings): 29 to 35 s each on 16 vCPUs (Intel Xeon).", "The learned potential PET-OMat, finite-difference Hessian to precondition DFT's relaxation, 5 runs (6 atoms): 9 to 12 s each on 4 vCPUs (AMD EPYC), summing to 54 s.", "VASP, rVV10 relaxation, 5 runs (6 atoms): from 74 s (16 k-points, 3 steps) to 2.7 min (18 k-points, 8 steps) on 16 vCPUs, summing to 9.7 min.", "VASP, rVV10 single point with band energies (6 atoms, 60 k-points, bands at 181 k-points): 97 s on 16 vCPUs (AMD EPYC).", "Together these used 3.4 vCPU-hours."]}}